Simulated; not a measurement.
{"series": "A free film of a compound in the phase tetragonal (P4₂/nmc) with (101) faces, 3 layers of cations thick, at its crystal's own lattice, with 4 × (O replaced by 2 F) on each face of the cell", "what_changes": "the compound", "about": "These values are gathered from the members' own records, and the series may have further members that aren't given here. A pair of members is compared in the methods that have both. The methods disagree on it if two put it in opposite orders, each by more than any stated margin, and it's otherwise too close to tell if one is within that margin. Signs are counted likewise. A percentage is null where the mean size is within the margin. Agreement between methods doesn't show that they're right.", "quantities": [{"quantity": "the mean surface energy of its two faces, against free HF and H2O at 0 K, in J/m²", "methods_and_checks": ["Single points, in VASP unless another code is named, on r²SCAN+rVV10 structures that the learned potential PET-MAD searched, at 0 K with static nuclei. One-shot HSE06 is HSE06's energy and levels on r²SCAN+rVV10's orbitals, without self-consistency. It hasn't been checked against measurements. A search with twice the effort, from another seed, found a lower form, by over 0.02 J/m², in 3 of 34 films with an ending or moved ions that keep their phase. The largest gain was 0.09 J/m², or 8% of their mean surface energy. The records give the forms so found, but a film with no such start may have missed as much."], "members": [{"member": "HfO2", "note": "A film that we count as having left this phase is 0.07 J/m² lower in r²SCAN+rVV10. It was cut through a plane of cations, which left at least one face grooved or stepped, with its outer plane only partly filled. Its layers here are equal groups of cations in order of their heights as cut, and one may span two planes. It's so thin that our marks say little about its phase. It lies on another cut of the crystal than the one that breaks the fewest bonds, on which it ended higher or left its phase. Like films may lie on either cut, and a difference between them can be mainly due to that. The bare film that its change counts from lies on another cut of the crystal, so that change includes rearranging the film from one cut to the other. The bare film that its change counts from is only metastable, 0.05 J/m² over one that has left the phase, in r²SCAN+rVV10.", "r²SCAN+rVV10": -1.095, "r²SCAN": -1.293, "PBEsol": -1.05, "LDA": -1.144, "one-shot HSE06": -1.175, "HSE06": -1.179}, {"member": "ZrO2", "note": "It was cut through a plane of cations, which left at least one face grooved or stepped, with its outer plane only partly filled. Its layers here are equal groups of cations in order of their heights as cut, and one may span two planes. It's so thin that our marks say little about its phase. It lies on another cut of the crystal than the one that breaks the fewest bonds, on which it ended higher or left its phase. Like films may lie on either cut, and a difference between them can be mainly due to that. The bare film that its change counts from lies on another cut of the crystal, so that change includes rearranging the film from one cut to the other.", "r²SCAN+rVV10": -1.151, "r²SCAN": -1.334, "PBEsol": -1.108, "LDA": -1.178, "one-shot HSE06": -1.238, "HSE06": -1.242}, {"member": "Hf0.5Zr0.5O2", "note": "A film that we count as having left this phase is 0.06 J/m² lower in r²SCAN+rVV10. It was cut through a plane of cations, which left at least one face grooved or stepped, with its outer plane only partly filled. Its layers here are equal groups of cations in order of their heights as cut, and one may span two planes. It's so thin that our marks say little about its phase. It lies on another cut of the crystal than the one that breaks the fewest bonds, on which it ended higher or left its phase. Like films may lie on either cut, and a difference between them can be mainly due to that. The bare film that its change counts from lies on another cut of the crystal, so that change includes rearranging the film from one cut to the other. The bare film that its change counts from is only metastable, 0.02 J/m² over one that has left the phase, in r²SCAN+rVV10.", "r²SCAN+rVV10": -1.109, "r²SCAN": -1.3, "PBEsol": -1.064, "LDA": -1.148, "one-shot HSE06": -1.193, "HSE06": -1.199}], "agreement": {"margin": 0.02, "all methods": {"on_each_member's_sign": {"agree": 3, "disagree": 0}, "on_each_pair's_order": {"agree": 2, "disagree": 0, "too_close_to_tell": 1}}, "r²SCAN against r²SCAN+rVV10": {"on_each_member's_sign": {"agree": 3, "disagree": 0}, "on_each_pair's_order": {"agree": 2, "disagree": 0, "too_close_to_tell": 1}, "mean_difference": -0.191, "mean_absolute_difference_as_percent_of_the_mean_size": 17.0, "mean_absolute_difference_in_changes_between_members_as_percent_of_their_mean_size": 26.8}, "PBEsol against r²SCAN+rVV10": {"on_each_member's_sign": {"agree": 3, "disagree": 0}, "on_each_pair's_order": {"agree": 2, "disagree": 0, "too_close_to_tell": 1}, "mean_difference": 0.0443, "mean_absolute_difference_as_percent_of_the_mean_size": 4.0, "mean_absolute_difference_in_changes_between_members_as_percent_of_their_mean_size": 3.6}, "LDA against r²SCAN+rVV10": {"on_each_member's_sign": {"agree": 3, "disagree": 0}, "on_each_pair's_order": {"agree": 2, "disagree": 0, "too_close_to_tell": 1}, "mean_difference": -0.0383, "mean_absolute_difference_as_percent_of_the_mean_size": 3.4, "mean_absolute_difference_in_changes_between_members_as_percent_of_their_mean_size": 39.3}, "one-shot HSE06 against r²SCAN+rVV10": {"on_each_member's_sign": {"agree": 3, "disagree": 0}, "on_each_pair's_order": {"agree": 2, "disagree": 0, "too_close_to_tell": 1}, "mean_difference": -0.0837, "mean_absolute_difference_as_percent_of_the_mean_size": 7.5, "mean_absolute_difference_in_changes_between_members_as_percent_of_their_mean_size": 12.5}, "HSE06 against r²SCAN+rVV10": {"on_each_member's_sign": {"agree": 3, "disagree": 0}, "on_each_pair's_order": {"agree": 2, "disagree": 0, "too_close_to_tell": 1}, "mean_difference": -0.0883, "mean_absolute_difference_as_percent_of_the_mean_size": 7.9, "mean_absolute_difference_in_changes_between_members_as_percent_of_their_mean_size": 12.5}}}, {"quantity": "the film's energy over the compound's usual crystal, against free HF and H2O at 0 K, in meV per cation", "methods_and_checks": ["Single points, in VASP unless another code is named, on r²SCAN+rVV10 structures that the learned potential PET-MAD searched, at 0 K with static nuclei. One-shot HSE06 is HSE06's energy and levels on r²SCAN+rVV10's orbitals, without self-consistency. It hasn't been checked against measurements. A search with twice the effort, from another seed, found a lower form, by over 0.02 J/m², in 3 of 34 films with an ending or moved ions that keep their phase. The largest gain was 0.09 J/m², or 8% of their mean surface energy. The records give the forms so found, but a film with no such start may have missed as much."], "members": [{"member": "HfO2", "note": "A film that we count as having left this phase is 0.07 J/m² lower in r²SCAN+rVV10. It was cut through a plane of cations, which left at least one face grooved or stepped, with its outer plane only partly filled. Its layers here are equal groups of cations in order of their heights as cut, and one may span two planes. It's so thin that our marks say little about its phase. It lies on another cut of the crystal than the one that breaks the fewest bonds, on which it ended higher or left its phase. Like films may lie on either cut, and a difference between them can be mainly due to that. The bare film that its change counts from lies on another cut of the crystal, so that change includes rearranging the film from one cut to the other. The bare film that its change counts from is only metastable, 0.05 J/m² over one that has left the phase, in r²SCAN+rVV10.", "r²SCAN+rVV10": -381.6, "r²SCAN": -453.9, "PBEsol": -353.5, "LDA": -417.4, "one-shot HSE06": -391.0, "HSE06": -393.8}, {"member": "ZrO2", "note": "It was cut through a plane of cations, which left at least one face grooved or stepped, with its outer plane only partly filled. Its layers here are equal groups of cations in order of their heights as cut, and one may span two planes. It's so thin that our marks say little about its phase. It lies on another cut of the crystal than the one that breaks the fewest bonds, on which it ended higher or left its phase. Like films may lie on either cut, and a difference between them can be mainly due to that. The bare film that its change counts from lies on another cut of the crystal, so that change includes rearranging the film from one cut to the other.", "r²SCAN+rVV10": -483.6, "r²SCAN": -551.1, "PBEsol": -445.6, "LDA": -502.6, "one-shot HSE06": -489.1, "HSE06": -492.4}, {"member": "Hf0.5Zr0.5O2", "note": "A film that we count as having left this phase is 0.06 J/m² lower in r²SCAN+rVV10. It was cut through a plane of cations, which left at least one face grooved or stepped, with its outer plane only partly filled. Its layers here are equal groups of cations in order of their heights as cut, and one may span two planes. It's so thin that our marks say little about its phase. It lies on another cut of the crystal than the one that breaks the fewest bonds, on which it ended higher or left its phase. Like films may lie on either cut, and a difference between them can be mainly due to that. The bare film that its change counts from lies on another cut of the crystal, so that change includes rearranging the film from one cut to the other. The bare film that its change counts from is only metastable, 0.02 J/m² over one that has left the phase, in r²SCAN+rVV10.", "r²SCAN+rVV10": -425.1, "r²SCAN": -495.4, "PBEsol": -392.1, "LDA": -453.9, "one-shot HSE06": -433.8, "HSE06": -437.3}], "agreement": {"margin": 3.0, "all methods": {"on_each_member's_sign": {"agree": 3, "disagree": 0}, "on_each_pair's_order": {"agree": 3, "disagree": 0}}, "r²SCAN against r²SCAN+rVV10": {"on_each_member's_sign": {"agree": 3, "disagree": 0}, "on_each_pair's_order": {"agree": 3, "disagree": 0}, "mean_difference": -70.0, "mean_absolute_difference_as_percent_of_the_mean_size": 16.3, "mean_absolute_difference_in_changes_between_members_as_percent_of_their_mean_size": 4.7}, "PBEsol against r²SCAN+rVV10": {"on_each_member's_sign": {"agree": 3, "disagree": 0}, "on_each_pair's_order": {"agree": 3, "disagree": 0}, "mean_difference": 33.0, "mean_absolute_difference_as_percent_of_the_mean_size": 7.7, "mean_absolute_difference_in_changes_between_members_as_percent_of_their_mean_size": 9.7}, "LDA against r²SCAN+rVV10": {"on_each_member's_sign": {"agree": 3, "disagree": 0}, "on_each_pair's_order": {"agree": 3, "disagree": 0}, "mean_difference": -27.9, "mean_absolute_difference_as_percent_of_the_mean_size": 6.5, "mean_absolute_difference_in_changes_between_members_as_percent_of_their_mean_size": 16.5}, "one-shot HSE06 against r²SCAN+rVV10": {"on_each_member's_sign": {"agree": 3, "disagree": 0}, "on_each_pair's_order": {"agree": 3, "disagree": 0}, "mean_difference": -7.87, "mean_absolute_difference_as_percent_of_the_mean_size": 1.8, "mean_absolute_difference_in_changes_between_members_as_percent_of_their_mean_size": 3.8}, "HSE06 against r²SCAN+rVV10": {"on_each_member's_sign": {"agree": 3, "disagree": 0}, "on_each_pair's_order": {"agree": 3, "disagree": 0}, "mean_difference": -11.1, "mean_absolute_difference_as_percent_of_the_mean_size": 2.6, "mean_absolute_difference_in_changes_between_members_as_percent_of_their_mean_size": 3.3}}}, {"quantity": "the film's gap, in eV", "methods_and_checks": ["Single points, in VASP unless another code is named, on r²SCAN+rVV10 structures that the learned potential PET-MAD searched, at 0 K with static nuclei. One-shot HSE06 is HSE06's energy and levels on r²SCAN+rVV10's orbitals, without self-consistency. The crystals' ionisation energies in HSE06, one-shot or self-consistent, against 9 from photoemission on oxides and GaN: 7% off on average (our mark is 10%), and 3 are too large in size; the changes between them are 71% off (mark 50%), and 24 of 27 go the right way. This missed our marks. A search with twice the effort, from another seed, found a lower form, by over 0.02 J/m², in 3 of 34 films with an ending or moved ions that keep their phase. The largest gain was 0.09 J/m², or 8% of their mean surface energy. The records give the forms so found, but a film with no such start may have missed as much. One-shot gaps are wider than self-consistent ones by 10% in TiO2, 32% in CeO2, and within 5% of them in our other compounds that had both."], "members": [{"member": "HfO2", "note": "A film that we count as having left this phase is 0.07 J/m² lower in r²SCAN+rVV10. It was cut through a plane of cations, which left at least one face grooved or stepped, with its outer plane only partly filled. Its layers here are equal groups of cations in order of their heights as cut, and one may span two planes. It's so thin that our marks say little about its phase. It lies on another cut of the crystal than the one that breaks the fewest bonds, on which it ended higher or left its phase. Like films may lie on either cut, and a difference between them can be mainly due to that. The bare film that its change counts from lies on another cut of the crystal, so that change includes rearranging the film from one cut to the other. The bare film that its change counts from is only metastable, 0.05 J/m² over one that has left the phase, in r²SCAN+rVV10.", "r²SCAN+rVV10": 5.56, "one-shot HSE06": 6.85, "HSE06": 6.74}, {"member": "ZrO2", "note": "It was cut through a plane of cations, which left at least one face grooved or stepped, with its outer plane only partly filled. Its layers here are equal groups of cations in order of their heights as cut, and one may span two planes. It's so thin that our marks say little about its phase. It lies on another cut of the crystal than the one that breaks the fewest bonds, on which it ended higher or left its phase. Like films may lie on either cut, and a difference between them can be mainly due to that. The bare film that its change counts from lies on another cut of the crystal, so that change includes rearranging the film from one cut to the other.", "r²SCAN+rVV10": 5.08, "one-shot HSE06": 6.33, "HSE06": 6.23}, {"member": "Hf0.5Zr0.5O2", "note": "A film that we count as having left this phase is 0.06 J/m² lower in r²SCAN+rVV10. It was cut through a plane of cations, which left at least one face grooved or stepped, with its outer plane only partly filled. Its layers here are equal groups of cations in order of their heights as cut, and one may span two planes. It's so thin that our marks say little about its phase. It lies on another cut of the crystal than the one that breaks the fewest bonds, on which it ended higher or left its phase. Like films may lie on either cut, and a difference between them can be mainly due to that. The bare film that its change counts from lies on another cut of the crystal, so that change includes rearranging the film from one cut to the other. The bare film that its change counts from is only metastable, 0.02 J/m² over one that has left the phase, in r²SCAN+rVV10.", "r²SCAN+rVV10": 5.03, "one-shot HSE06": 6.33, "HSE06": 6.23}], "agreement": {"margin": 0.05, "all methods": {"on_each_member's_sign": {"agree": 3, "disagree": 0}, "on_each_pair's_order": {"agree": 2, "disagree": 0, "too_close_to_tell": 1}}, "one-shot HSE06 against r²SCAN+rVV10": {"on_each_member's_sign": {"agree": 3, "disagree": 0}, "on_each_pair's_order": {"agree": 2, "disagree": 0, "too_close_to_tell": 1}, "mean_difference": 1.28, "mean_absolute_difference_as_percent_of_the_mean_size": 24.5, "mean_absolute_difference_in_changes_between_members_as_percent_of_their_mean_size": 9.4}, "HSE06 against r²SCAN+rVV10": {"on_each_member's_sign": {"agree": 3, "disagree": 0}, "on_each_pair's_order": {"agree": 2, "disagree": 0, "too_close_to_tell": 1}, "mean_difference": 1.18, "mean_absolute_difference_as_percent_of_the_mean_size": 22.5, "mean_absolute_difference_in_changes_between_members_as_percent_of_their_mean_size": 9.4}}}, {"quantity": "the crystal's ionisation energy through the film's faces, as their mean, in eV", "methods_and_checks": ["Single points, in VASP unless another code is named, on r²SCAN+rVV10 structures that the learned potential PET-MAD searched, at 0 K with static nuclei. One-shot HSE06 is HSE06's energy and levels on r²SCAN+rVV10's orbitals, without self-consistency. The crystals' ionisation energies in HSE06, one-shot or self-consistent, against 9 from photoemission on oxides and GaN: 7% off on average (our mark is 10%), and 3 are too large in size; the changes between them are 71% off (mark 50%), and 24 of 27 go the right way. This missed our marks. A search with twice the effort, from another seed, found a lower form, by over 0.02 J/m², in 3 of 34 films with an ending or moved ions that keep their phase. The largest gain was 0.09 J/m², or 8% of their mean surface energy. The records give the forms so found, but a film with no such start may have missed as much. One-shot gaps are wider than self-consistent ones by 10% in TiO2, 32% in CeO2, and within 5% of them in our other compounds that had both."], "members": [{"member": "HfO2", "note": "A film that we count as having left this phase is 0.07 J/m² lower in r²SCAN+rVV10. It was cut through a plane of cations, which left at least one face grooved or stepped, with its outer plane only partly filled. Its layers here are equal groups of cations in order of their heights as cut, and one may span two planes. It's so thin that our marks say little about its phase. It lies on another cut of the crystal than the one that breaks the fewest bonds, on which it ended higher or left its phase. Like films may lie on either cut, and a difference between them can be mainly due to that. The bare film that its change counts from lies on another cut of the crystal, so that change includes rearranging the film from one cut to the other. The bare film that its change counts from is only metastable, 0.05 J/m² over one that has left the phase, in r²SCAN+rVV10.", "r²SCAN+rVV10": 9.09, "one-shot HSE06": 9.8, "HSE06": 9.94}, {"member": "ZrO2", "note": "It was cut through a plane of cations, which left at least one face grooved or stepped, with its outer plane only partly filled. Its layers here are equal groups of cations in order of their heights as cut, and one may span two planes. It's so thin that our marks say little about its phase. It lies on another cut of the crystal than the one that breaks the fewest bonds, on which it ended higher or left its phase. Like films may lie on either cut, and a difference between them can be mainly due to that. The bare film that its change counts from lies on another cut of the crystal, so that change includes rearranging the film from one cut to the other.", "r²SCAN+rVV10": 8.93, "one-shot HSE06": 9.65, "HSE06": 9.77}, {"member": "Hf0.5Zr0.5O2", "note": "A film that we count as having left this phase is 0.06 J/m² lower in r²SCAN+rVV10. It was cut through a plane of cations, which left at least one face grooved or stepped, with its outer plane only partly filled. Its layers here are equal groups of cations in order of their heights as cut, and one may span two planes. It's so thin that our marks say little about its phase. It lies on another cut of the crystal than the one that breaks the fewest bonds, on which it ended higher or left its phase. Like films may lie on either cut, and a difference between them can be mainly due to that. The bare film that its change counts from lies on another cut of the crystal, so that change includes rearranging the film from one cut to the other. The bare film that its change counts from is only metastable, 0.02 J/m² over one that has left the phase, in r²SCAN+rVV10.", "r²SCAN+rVV10": 9.05, "one-shot HSE06": 9.75, "HSE06": 9.87}], "agreement": {"margin": 0.05, "all methods": {"on_each_member's_sign": {"agree": 3, "disagree": 0}, "on_each_pair's_order": {"agree": 2, "disagree": 0, "too_close_to_tell": 1}}, "one-shot HSE06 against r²SCAN+rVV10": {"on_each_member's_sign": {"agree": 3, "disagree": 0}, "on_each_pair's_order": {"agree": 2, "disagree": 0, "too_close_to_tell": 1}, "mean_difference": 0.71, "mean_absolute_difference_as_percent_of_the_mean_size": 7.9, "mean_absolute_difference_in_changes_between_members_as_percent_of_their_mean_size": 12.5}, "HSE06 against r²SCAN+rVV10": {"on_each_member's_sign": {"agree": 3, "disagree": 0}, "on_each_pair's_order": {"agree": 2, "disagree": 0, "too_close_to_tell": 1}, "mean_difference": 0.837, "mean_absolute_difference_as_percent_of_the_mean_size": 9.3, "mean_absolute_difference_in_changes_between_members_as_percent_of_their_mean_size": 18.8}}}, {"quantity": "the energy of the change from the bare film, against free HF and H2O at 0 K, in eV for each (O replaced by 2 F)", "methods_and_checks": ["Single points, in VASP unless another code is named, on r²SCAN+rVV10 structures that the learned potential PET-MAD searched, at 0 K with static nuclei. One-shot HSE06 is HSE06's energy and levels on r²SCAN+rVV10's orbitals, without self-consistency. It hasn't been checked against measurements. A search with twice the effort, from another seed, found a lower form, by over 0.02 J/m², in 3 of 34 films with an ending or moved ions that keep their phase. The largest gain was 0.09 J/m², or 8% of their mean surface energy. The records give the forms so found, but a film with no such start may have missed as much."], "members": [{"member": "HfO2", "note": "A film that we count as having left this phase is 0.07 J/m² lower in r²SCAN+rVV10. It was cut through a plane of cations, which left at least one face grooved or stepped, with its outer plane only partly filled. Its layers here are equal groups of cations in order of their heights as cut, and one may span two planes. It's so thin that our marks say little about its phase. It lies on another cut of the crystal than the one that breaks the fewest bonds, on which it ended higher or left its phase. Like films may lie on either cut, and a difference between them can be mainly due to that. The bare film that its change counts from lies on another cut of the crystal, so that change includes rearranging the film from one cut to the other. The bare film that its change counts from is only metastable, 0.05 J/m² over one that has left the phase, in r²SCAN+rVV10.", "r²SCAN+rVV10": -1.84, "r²SCAN": -1.813, "PBEsol": -1.592, "LDA": -1.822, "one-shot HSE06": -1.652, "HSE06": -1.653}, {"member": "ZrO2", "note": "It was cut through a plane of cations, which left at least one face grooved or stepped, with its outer plane only partly filled. Its layers here are equal groups of cations in order of their heights as cut, and one may span two planes. It's so thin that our marks say little about its phase. It lies on another cut of the crystal than the one that breaks the fewest bonds, on which it ended higher or left its phase. Like films may lie on either cut, and a difference between them can be mainly due to that. The bare film that its change counts from lies on another cut of the crystal, so that change includes rearranging the film from one cut to the other.", "r²SCAN+rVV10": -1.844, "r²SCAN": -1.817, "PBEsol": -1.625, "LDA": -1.834, "one-shot HSE06": -1.694, "HSE06": -1.696}, {"member": "Hf0.5Zr0.5O2", "note": "A film that we count as having left this phase is 0.06 J/m² lower in r²SCAN+rVV10. It was cut through a plane of cations, which left at least one face grooved or stepped, with its outer plane only partly filled. Its layers here are equal groups of cations in order of their heights as cut, and one may span two planes. It's so thin that our marks say little about its phase. It lies on another cut of the crystal than the one that breaks the fewest bonds, on which it ended higher or left its phase. Like films may lie on either cut, and a difference between them can be mainly due to that. The bare film that its change counts from lies on another cut of the crystal, so that change includes rearranging the film from one cut to the other. The bare film that its change counts from is only metastable, 0.02 J/m² over one that has left the phase, in r²SCAN+rVV10.", "r²SCAN+rVV10": -1.831, "r²SCAN": -1.804, "PBEsol": -1.598, "LDA": -1.819, "one-shot HSE06": -1.662, "HSE06": -1.664}], "agreement": {"margin": 0.03, "all methods": {"on_each_member's_sign": {"agree": 3, "disagree": 0}, "on_each_pair's_order": {"agree": 0, "disagree": 0, "too_close_to_tell": 3}}, "r²SCAN against r²SCAN+rVV10": {"on_each_member's_sign": {"agree": 3, "disagree": 0}, "on_each_pair's_order": {"agree": 0, "disagree": 0, "too_close_to_tell": 3}, "mean_difference": 0.027, "mean_absolute_difference_as_percent_of_the_mean_size": 1.5, "mean_absolute_difference_in_changes_between_members_as_percent_of_their_mean_size": null}, "PBEsol against r²SCAN+rVV10": {"on_each_member's_sign": {"agree": 3, "disagree": 0}, "on_each_pair's_order": {"agree": 0, "disagree": 0, "too_close_to_tell": 3}, "mean_difference": 0.233, "mean_absolute_difference_as_percent_of_the_mean_size": 12.7, "mean_absolute_difference_in_changes_between_members_as_percent_of_their_mean_size": null}, "LDA against r²SCAN+rVV10": {"on_each_member's_sign": {"agree": 3, "disagree": 0}, "on_each_pair's_order": {"agree": 0, "disagree": 0, "too_close_to_tell": 3}, "mean_difference": 0.0133, "mean_absolute_difference_as_percent_of_the_mean_size": 0.7, "mean_absolute_difference_in_changes_between_members_as_percent_of_their_mean_size": null}, "one-shot HSE06 against r²SCAN+rVV10": {"on_each_member's_sign": {"agree": 3, "disagree": 0}, "on_each_pair's_order": {"agree": 0, "disagree": 0, "too_close_to_tell": 3}, "mean_difference": 0.169, "mean_absolute_difference_as_percent_of_the_mean_size": 9.2, "mean_absolute_difference_in_changes_between_members_as_percent_of_their_mean_size": null}, "HSE06 against r²SCAN+rVV10": {"on_each_member's_sign": {"agree": 3, "disagree": 0}, "on_each_pair's_order": {"agree": 0, "disagree": 0, "too_close_to_tell": 3}, "mean_difference": 0.167, "mean_absolute_difference_as_percent_of_the_mean_size": 9.1, "mean_absolute_difference_in_changes_between_members_as_percent_of_their_mean_size": null}}}, {"quantity": "the mean surface stress, in N/m", "methods_and_checks": ["Single points, in VASP unless another code is named, on r²SCAN+rVV10 structures that the learned potential PET-MAD searched, at 0 K with static nuclei. One-shot HSE06 is HSE06's energy and levels on r²SCAN+rVV10's orbitals, without self-consistency. It hasn't been checked against measurements. A search with twice the effort, from another seed, found a lower form, by over 0.02 J/m², in 3 of 34 films with an ending or moved ions that keep their phase. The largest gain was 0.09 J/m², or 8% of their mean surface energy. The records give the forms so found, but a film with no such start may have missed as much."], "members": [{"member": "HfO2", "note": "A film that we count as having left this phase is 0.07 J/m² lower in r²SCAN+rVV10. It was cut through a plane of cations, which left at least one face grooved or stepped, with its outer plane only partly filled. Its layers here are equal groups of cations in order of their heights as cut, and one may span two planes. It's so thin that our marks say little about its phase. It lies on another cut of the crystal than the one that breaks the fewest bonds, on which it ended higher or left its phase. Like films may lie on either cut, and a difference between them can be mainly due to that. The bare film that its change counts from lies on another cut of the crystal, so that change includes rearranging the film from one cut to the other. The bare film that its change counts from is only metastable, 0.05 J/m² over one that has left the phase, in r²SCAN+rVV10.", "r²SCAN+rVV10": -1.45}, {"member": "ZrO2", "note": "It was cut through a plane of cations, which left at least one face grooved or stepped, with its outer plane only partly filled. Its layers here are equal groups of cations in order of their heights as cut, and one may span two planes. It's so thin that our marks say little about its phase. It lies on another cut of the crystal than the one that breaks the fewest bonds, on which it ended higher or left its phase. Like films may lie on either cut, and a difference between them can be mainly due to that. The bare film that its change counts from lies on another cut of the crystal, so that change includes rearranging the film from one cut to the other.", "r²SCAN+rVV10": -0.89}, {"member": "Hf0.5Zr0.5O2", "note": "A film that we count as having left this phase is 0.06 J/m² lower in r²SCAN+rVV10. It was cut through a plane of cations, which left at least one face grooved or stepped, with its outer plane only partly filled. Its layers here are equal groups of cations in order of their heights as cut, and one may span two planes. It's so thin that our marks say little about its phase. It lies on another cut of the crystal than the one that breaks the fewest bonds, on which it ended higher or left its phase. Like films may lie on either cut, and a difference between them can be mainly due to that. The bare film that its change counts from lies on another cut of the crystal, so that change includes rearranging the film from one cut to the other. The bare film that its change counts from is only metastable, 0.02 J/m² over one that has left the phase, in r²SCAN+rVV10.", "r²SCAN+rVV10": -1.28}]}]}